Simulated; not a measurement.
{"formula": "TaMnCoGa", "space_group": "F-43m", "property": "quasiparticle band gap", "method": {"name": "G₀W₀ from HSE06 with the DFT code's correction for the incomplete basis, without phonons or spin–orbit coupling, but for the values that name the coupling", "program": "The DFT code, with the basis correction from", "known_error": "In our tests on 5 compounds of Fe, Co or Ni, G₀W₀ from HSE06 with the basis correction and the self-energy's diagonal alone missed 4 measured band gaps by 0.8 eV on average (by 83% in the median) and by 1.8 at worst, and was always too wide. It lay 0.32 eV above one measured optical gap (119%), which an exciton can lower. Spin–orbit coupling was left out of those tests. No compound of Mn was in those tests."}, "notes": ["For the gap with spin–orbit coupling, each band edge is moved as the coupling moves it in r²SCAN.", "The remaining notes are on the crystal's structure and ground state.", "r²SCAN puts the magnetic metals Cr, Fe and Co too low in energy beside many of their compounds, so one that has been made can seem unstable, most of all where that element is among its competing phases."], "values": {"band_gap_eV": 0.67, "gap_type": "indirect", "valence_top_at": "Γ", "conduction_bottom_at": "X", "least_direct_gap_eV": 0.79, "least_direct_gap_at": "Γ", "numerical_error_eV": 0.25, "quasiparticle_weight_at_valence_top": 0.75, "quasiparticle_weight_at_conduction_bottom": null, "gap_between_the_same_states_in_HSE06_eV": null, "gap_between_the_same_states_with_bare_exchange_eV": null, "band_gap_with_spin_orbit_eV": 0.62, "least_direct_gap_with_spin_orbit_eV": 0.74}, "structure": {"cell": {"a": 5.894}, "sites": [["Ta", "4a", 0, 0, 0], ["Mn", "4c", 0.25, 0.25, 0.25], ["Co", "4d", 0.75, 0.75, 0.75], ["Ga", "4b", 0.5, 0.5, 0.5]], "relaxed_in": "r²SCAN", "starting_structure": "a calculated one from the Open Quantum Materials Database"}, "ground_state": {"method": "r²SCAN", "program": "dft", "energy_above_hull_meV_per_atom": 139, "band_gap_eV": 0.19, "band_gap_with_spin_orbit_eV": 0.14, "magnetic_order": "none"}, "notes_on_the_results": {"notes": ["On 343 k-points, with the screening and the empty bands cut off at 100 eV, G₀W₀'s gap is an unconverged 0.71 eV at the final edges' k-points. Extrapolating the mesh, from 128 and 343 points, changes that by 0.00 eV. The DFT code's own correction for the incomplete basis, taken from two further runs on that finer mesh, one without it and one with it and with the program's own choice of bands and screening cutoff, changes it by −0.04 eV. An edge lies between the mesh's points, where the correction is interpolated. The numerical error is about ±0.25 eV, mostly from the basis. The basis's share of that error isn't measured for this crystal, but is taken as 40% of the correction, and at least 0.25 eV.", "The correction brings another state to the conduction bottom, at a k-point that only the coarser mesh has, so its change is estimated from like states. Its weight Z and the gaps between the same states aren't given.", "The compact d levels of Co and Mn converge very slowly with the basis in GW, so where they form a band edge, the gap rests on the DFT code's correction for that basis, and may be off by a few tenths of an eV. Its accuracy isn't established for Co and Mn, where the error may be larger.", "If the gap lies between d levels of Co and Mn, it is among the least sure in GW, and can change by over 0.5 eV with the functional that GW starts from.", "With the coupling, r²SCAN's least direct gap is 0.26 eV. Its bands are taken not to be inverted, since the states on the gap's two sides don't exchange their weights on the elements.", "As is usual, this G₀W₀ takes only the self-energy's diagonal, and linearises the quasiparticle equation. The weights Z are from the runs without the basis correction.", "The DFT code gives the quasiparticle levels and their correction for the basis, and our own scripts extrapolate them in k-points and interpolate them onto a denser mesh of k-points."]}, "run_times": {"this_property": ["G₀W₀@HSE06 quasiparticle energies with their ground state, 2 runs (4 atoms, 145 bands, 100 eV screening cutoff): 31 s (128 k-points) and 65 s (7×7×7 k-mesh) on 4 vCPUs (Intel Xeon).", "r²SCAN single point with band energies, 2 runs (4 atoms): 5 s (7×7×7 k-mesh, bands at 8 k-points) and 6 s (432 k-points, bands at 26 k-points) on 4 vCPUs (Intel Xeon).", "G₀W₀@HSE06 quasiparticle energies without the basis correction, with their ground state (4 atoms, 7×7×7 k-mesh, 145 bands, 100 eV screening cutoff): 45 s on 4 vCPUs (Intel Xeon).", "G₀W₀@HSE06 quasiparticle energies with the basis correction, with their ground state (4 atoms, 7×7×7 k-mesh, 118 bands, 100 eV screening cutoff): 51 s on 4 vCPUs (Intel Xeon).", "r²SCAN+SOC single point with band energies, 2 runs (4 atoms, 7×7×7 k-mesh): 9 s (bands at 8 k-points) and 11 s (with a search for the band edges over many further k-points) on 4 vCPUs (Intel Xeon).", "Together these used 15 vCPU-minutes."]}}